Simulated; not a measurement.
{"formula": "CeRuIn5", "space_group": "P4/mmm", "property": "magnetic ground state among collinear orders", "method": {"name": "r²SCAN", "program": "dft", "known_error": "On compounds of Ce, Yb and the actinides in our tests, it told rightly whether a magnet has a net moment or is an antiferromagnet in 29 of 41, and gave moments to 30 of 43 that have no magnetic order. Its competing phases and elements may have used any of our builds. Put on one zero, their energies agreed within 0.13 meV per atom in nine of ten, but about one magnetic run in fifty ended in another state."}, "notes": ["The moments are spins alone, and a site's is that within a sphere whose radius is about 0.4 of its atom's shortest bond.", "r²SCAN leaves the 4f electron of trivalent Ce at the Fermi level, which can make an insulator a metal. A partly filled 4f shell has several states in r²SCAN, and a calculation can end in one that is up to 0.1 eV per atom above the lowest.", "r²SCAN can give a metal moments that are too large, or that the real one lacks, and can choose the wrong order.", "The moment on Ce is the spin alone, without the orbital moment, which opposes the spin and is usually larger."], "caution": "Some of these results are doubtful; see the notes after them.", "values": {"magnetic_order": "antiferromagnetic", "kind_of_order_is_decided_in_this_method": true, "net_moment_μB_per_formula_unit": 0.0, "site_moments_μB": {"Ce": [0.96, -0.96], "Ru": [0.13, -0.13]}, "list_of_orders": [{"order": "spins opposed in all of the Ru–Ru pairs at 4.67 Å and all of the Ce–Ce pairs at 4.67 Å", "energy_meV_per_magnetic_atom": -11.9}, {"order": "the ground state's order (spins opposed in all of the Ce–Ce pairs at 4.67 Å)", "energy_meV_per_magnetic_atom": -7.1}, {"order": "parallel spins", "energy_meV_per_magnetic_atom": 0}]}, "structure": {"cell": {"a": 4.674, "c": 7.585}, "sites": [["Ce", "1a", 0, 0, 0], ["Ru", "1b", 0, 0, 0.5], ["In", "1c", 0.5, 0.5, 0], ["In", "4i", 0, 0.5, 0.3068]], "relaxed_in": "r²SCAN", "starting_structure": "a calculated one, made by putting other elements into a structure from the Materials Project or the Crystallography Open Database and relaxing it with the learned potential PET-OMat"}, "ground_state": {"method": "r²SCAN", "program": "dft", "energy_above_hull_meV_per_atom": 2}, "notes_on_the_results": {"notes": ["By their coarse meshes of k-points, the list's energies can be several meV off.", "Spins are opposed in all of the Ce–Ce pairs at 4.67 Å and in none at 6.61 Å. The spins form alternating (110) layers, 3.3 Å apart.", "This is the lowest state found from seven collinear starts. The list's distances and energies, per Ce, are from rougher runs with fewer k-points, on the structure relaxed from parallel spins. With the full k-points, and relaxed only where that promised a gain, this state lies 11.4 meV per Ce below parallel spins. Relaxing this order promised next to no gain, so its structure is the one to which the parallel start relaxed. The order that is lowest in the list has no final run to set against this one, so the pattern of the opposed spins is in doubt. The list leaves out further states, from +1.9 up."]}}